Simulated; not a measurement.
{"formula": "Ca2Pd2In3", "space_group": "C2/m", "property": "optical response and colour of a metal", "method": {"name": "r²SCAN", "program": "dft", "known_error": "In our tests on 21 metals, its reflectance near 633 nm missed the measured one by 4 percentage points in the median, but by 19 to 28 in copper, TiN and AuAl₂, and in an earlier test by 38 in VN."}, "notes": ["The spectrum is that of independent particles, without local fields or spin–orbit coupling. The free electrons' damping isn't calculated, but taken as 0.1 eV. The transitions between bands are smeared by 0.1 eV, and their lifetimes, which would smooth peaks and dips, are left out.", "A reflectance is a flat surface's at normal incidence, and the colour is that of its mirror reflection in daylight. They and ε are means over polarisations. The film is free-standing and has that mean ε, and the sunlight is AM1.5G. The sphere is far smaller than the wavelength, and a value for a range is a mean over photon energy.", "The lowest plasmon is taken as the first energy at which ε₁ rises through zero with an ε₂ under 2, or under 5 if that zero is sharp. The strongest peak of energy loss can lie far higher. Over 8 eV ε₁ often grazes zero, so the plasmon can be many eV wide, and another zero could have counted. Its energy hasn't been tested against measurement."], "structure": {"cell": {"a": 10.432, "b": 4.471, "c": 7.533, "beta": 114.03}, "sites": [["Ca", "4i", 0.355, 0, 0.2188], ["Pd", "4i", 0.3687, 0, 0.7986], ["In", "2a", 0, 0, 0], ["In", "4i", 0.1342, 0, 0.4483]], "relaxed_in": "r²SCAN", "starting_structure": "a calculated one from the Alexandria database"}, "values": {"unscreened_plasma_energy_of_free_electrons_eV": 4.12, "least_unscreened_plasma_energy_over_polarisations_eV": 3.49, "polarisation_of_plasmon_and_onset": "in the direction in which the crystal conducts best", "lowest_plasmon_eV": 11.0, "interband_onset_eV": null, "reflectance_percent": {"450 nm": 50, "550 nm": 57, "633 nm": 59, "650 nm": 60}, "permittivity_at_633_nm": {"ε1": -6.3, "ε2": 14}, "interband_ε2": {"0.5 eV": 76, "0.75 eV": 50, "1 eV": 37, "1.25 eV": 25, "1.5 eV": 20, "2 eV": 13, "3 eV": 8.2, "5 eV": 5.1}, "plasmonic_quality_−ε1/ε2_at_633_nm": 0.46, "colour_CIELAB": {"L*": 80, "a*": -1, "b*": 6, "C*": 6}, "sunlight_absorbed_by_an_opaque_piece_percent": 36, "daylight_through_a_10_nm_film_percent": 32, "width_of_hyperbolic_range_eV": 0.0, "absorption_of_a_small_sphere_in_water_um2_per_um3": {"400 to 700 nm": 25, "700 to 1350 nm": 5.5}, "mean_interband_ε2_from_800_to_2500_nm": 38}, "ground_state": {"method": "r²SCAN", "program": "dft", "energy_above_hull_meV_per_atom": 35, "magnetic_order": "none"}, "notes_on_the_results": {"notes": ["The free electrons' plasma energy is 4.12 eV (4.7 along b, 4.1 nearly perpendicular to the ab plane and 3.5 at 9° from a). The plasmon is given for light polarised in the direction in which the crystal conducts best. With the transitions between bands, the lowest plasmon lies at 11.00 eV, where that polarisation's ε₁ rises through zero and ε₂, with the free electrons' part, is 0.76.", "For light polarised in the direction in which the crystal conducts best, the ε₂ of the transitions between bands is already over 1 at 0.3 eV, the lowest energy that is looked at, so no onset is given. A clear window, in which it stays under 1 just above the plasmon, is looked for only where the plasmon lies under 5 eV.", "At 633 nm, depending on the polarisation, the reflectance runs from 57 to 61%, a contrast of 4 points.", "The absorption of a small sphere of it in water has no strong, clear peak between 0.5 and 5 eV, but rises to 91 μm² per μm³ by 5 eV. The sphere's plasmon needs ε₁ near −3.5 and a small ε₂.", "From 5.57 eV to 5.73 eV, ε₁ is negative for one polarisation and positive for another. But to count as hyperbolic it has to be larger in size than ε₂ in both, and no such range is 0.05 eV wide. Within that stretch it comes nearest at 5.64 eV, where ε is −1.6 + 4.1i nearly perpendicular to the ab plane and 0.09 + 4.6i at 8° from a."]}, "run_times": {"this_property": ["r²SCAN single point with independent-particle optics (7 atoms, 400 k-points, 200-point k-mesh for the optics, 115 bands, k·p interpolation between the k-points): 98 s on 4 vCPUs (AMD EPYC)."]}}